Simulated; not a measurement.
{"material": "amorphous Ca₀.₇Si₀.₃O₁.₃ on GaN", "family": "amorphous insulators on GaN and silicon carbide", "design": {"channel": "GaN", "host": "Ca", "guest": "Si", "share": 0.3, "nitrogen": 0}, "what": "one cell of amorphous Ca₀.₇Si₀.₃O₁.₃", "formula": "Ca35O65Si15", "method": "Quenched from the melt with the learned potential PET-MAD, which also gave the vibrations, and relaxed with its cell in r²SCAN (our DFT code). The gap with vibrations is from one snapshot, so its difference from the gap at rest is noisy. A gap is at Γ. It passes over one filled level for every 20 anions, and up to as many empty ones that are spread over fewer than ten atoms. Our DFT code is version 0.2.0, and VASP is version 6.6.1, in our patched build r10. PET-MAD gives forces in two ways, as the gradient of its energy and by a quicker direct prediction, which needn't agree with it. This cell was quenched with the gradient, and the glasses in the method's own check against measurements with the direct forces. The optical permittivity is from r²SCAN in VASP.", "check_against_measurements": {"summary": "Barriers for holes were compared with 18 photoemission values from three groups, mostly of simple oxides on GaN. A change of insulator within one group's values was 0.63 eV off, against 1.03 eV for predicting no change, but among the metal oxides alone it was hardly better than predicting no change. Barriers for electrons failed the same check (1.6 eV off, no better than no change), and oxynitrides, the interface's own dipole and the other properties are unchecked.", "properties": {"barrier for holes": {"bar": "missed, with an error in a change of 0.63 eV, where 0.5 was allowed and predicting no change gives 1.03", "least_change_taken_as_resolved": "0.65 eV"}}, "failed": {"barrier for electrons": "an error in a change of 1.63 eV, against a bar of 0.50 and 1.60 for predicting no change"}}, "known_limit": "Against 12 measured cases on GaN and SiC, ten of this method's conduction edges were within about 0.8 eV, as often high as low. MgO's was about 3 eV too low, and that of an oxide of Al and Ti 1.5 eV too high. So a change in the barrier for electrons between insulators was no better than predicting none.", "caveats": ["By our own rule, a cell is partly crystallised if its cations' strongest Bragg peak is over half a perfect crystal's. Glassy ones have 0.15 to 0.4 of it, and some lie between.", "The hybrid's gaps of these glasses can miss those of real films by about 2 eV either way. Silica's is 9.9 eV against a measured 8.9 (Afanas'ev and Stesmans, 2000), and MgO's barriers on GaN are 2.3 eV for holes and 0.1 for electrons, against a measured 1.2 and 2.8 (Supardan and colleagues, 2019)."], "quench_ps": 13.8, "partly_crystallised": false, "density_g_cm3": 2.919, "optical_permittivity_zz": 2.899, "gap_ev": {"r2scan": 4.043, "hse06": 5.039, "dielectric_dependent_pbe0": 6.63, "dielectric_dependent_pbe0_with_vibrations": 6.178}, "cations": {"Ca": {"anions_around": 5.914, "median_bond_angstrom": 2.382}, "Si": {"anions_around": 4.0, "median_bond_angstrom": 1.635}}, "largest_force_left_ev_angstrom": 0.05, "structure_from_learned_potential": {"lattice_angstrom": [[11.813, 0.0, 0.0], [0.0, 11.813, 0.0], [0.0, 0.0, 11.813]], "sites_fractional": [["Ca", 0.592, 0.8949, 0.2183], ["O", 0.5877, 0.8948, 0.6182], ["O", 0.4787, 0.728, 0.2743], ["O", 0.2111, 0.3872, 0.7852], ["O", 0.6999, 0.8162, 0.4091], ["O", 0.221, 0.1237, 0.6264], ["Ca", 0.0689, 0.3624, 0.153], ["Ca", 0.2953, 0.2976, 0.9709], ["O", 0.1142, 0.932, 0.4587], ["Si", 0.8632, 0.0114, 0.1727], ["O", 0.854, 0.3593, 0.2027], ["O", 0.822, 0.4528, 0.4531], ["Ca", 0.7891, 0.1117, 0.7428], ["Si", 0.3331, 0.8012, 0.6912], ["Si", 0.571, 0.6418, 0.2132], ["O", 0.0471, 0.831, 0.8924], ["O", 0.6354, 0.5618, 0.3009], ["Si", 0.1523, 0.7507, 0.8443], ["Si", 0.4733, 0.4551, 0.5718], ["O", 0.052, 0.6148, 0.5483], ["Ca", 0.4327, 0.7587, 0.9408], ["Ca", 0.5528, 0.2623, 0.836], ["O", 0.7479, 0.6602, 0.6426], ["O", 0.1656, 0.7153, 0.2047], ["Ca", 0.7107, 0.5976, 0.4736], ["Ca", 0.28, 0.5432, 0.1823], ["O", 0.0811, 0.356, 0.539], ["O", 0.5283, 0.0894, 0.2392], ["O", 0.5767, 0.162, 0.0286], ["O", 0.4813, 0.4364, 0.7099], ["O", 0.8569, 0.0193, 0.591], ["O", 0.0126, 0.2245, 0.2933], ["Si", 0.2473, 0.094, 0.1046], ["O", 0.3707, 0.1776, 0.8481], ["Ca", 0.3501, 0.514, 0.8459], ["Ca", 0.08, 0.4836, 0.9197], ["O", 0.3723, 0.1666, 0.1114], ["O", 0.7575, 0.9388, 0.1289], ["O", 0.8582, 0.9646, 0.8719], ["Ca", 0.1118, 0.7462, 0.4365], ["Ca", 0.4523, 0.0393, 0.9533], ["O", 0.9783, 0.6614, 0.3146], ["Ca", 0.2404, 0.0389, 0.8009], ["O", 0.7517, 0.2825, 0.8768], ["O", 0.231, 0.4619, 0.0267], ["O", 0.2254, 0.0087, 0.2102], ["Ca", 0.8769, 0.299, 0.5357], ["Ca", 0.7518, 0.05, 0.4436], ["O", 0.406, 0.9096, 0.7548], ["O", 0.6754, 0.4796, 0.032], ["Ca", 0.8277, 0.5993, 0.0176], ["Ca", 0.1776, 0.5041, 0.627], ["Ca", 0.7229, 0.2969, 0.0656], ["Ca", 0.587, 0.6259, 0.7343], ["O", 0.8368, 0.7443, 0.8944], ["Ca", 0.3377, 0.2661, 0.68], ["O", 0.1698, 0.4407, 0.2943], ["O", 0.6014, 0.0208, 0.8171], ["Ca", 0.0028, 0.491, 0.4081], ["Ca", 0.6819, 0.381, 0.332], ["Ca", 0.773, 0.8396, 0.5955], ["O", 0.1129, 0.6294, 0.7974], ["Ca", 0.5116, 0.7853, 0.4685], ["O", 0.9562, 0.7587, 0.1217], ["O", 0.9362, 0.8202, 0.7072], ["O", 0.4704, 0.3907, 0.968], ["O", 0.7145, 0.21, 0.5889], ["O", 0.0607, 0.0866, 0.7962], ["O", 0.9686, 0.3111, 0.9451], ["O", 0.8781, 0.9789, 0.3058], ["O", 0.5587, 0.3045, 0.1975], ["O", 0.5665, 0.1353, 0.4475], ["O", 0.3334, 0.8138, 0.5568], ["O", 0.8814, 0.4861, 0.8512], ["O", 0.1584, 0.1952, 0.0806], ["Si", 0.465, 0.088, 0.3642], ["Ca", 0.3437, 0.8549, 0.2163], ["O", 0.5835, 0.8041, 0.8254], ["Si", 0.8802, 0.2394, 0.2621], ["Si", 0.5853, 0.2266, 0.5547], ["Si", 0.5428, 0.4999, 0.0113], ["O", 0.2388, 0.7464, 0.9496], ["O", 0.8377, 0.1492, 0.1582], ["Si", 0.9153, 0.8432, 0.8408], ["Si", 0.5099, 0.1914, 0.1442], ["O", 0.3745, 0.684, 0.7445], ["O", 0.9055, 0.2929, 0.7264], ["O", 0.7989, 0.2177, 0.3686], ["O", 0.6645, 0.719, 0.1439], ["O", 0.4868, 0.5639, 0.1273], ["O", 0.5048, 0.1964, 0.6565], ["O", 0.0167, 0.5508, 0.1091], ["O", 0.9874, 0.999, 0.1165], ["Ca", 0.921, 0.6212, 0.7005], ["Ca", 0.7047, 0.8761, 0.9576], ["O", 0.4686, 0.888, 0.0745], ["O", 0.3426, 0.4238, 0.5371], ["Si", 0.0322, 0.6645, 0.1863], ["O", 0.2041, 0.8331, 0.74], ["Ca", 0.8228, 0.7819, 0.2661], ["O", 0.5174, 0.5938, 0.914], ["Ca", 0.089, 0.2512, 0.7058], ["Ca", 0.2843, 0.0013, 0.502], ["Ca", 0.0326, 0.977, 0.6349], ["Ca", 0.2245, 0.3116, 0.4181], ["O", 0.5581, 0.3574, 0.5058], ["O", 0.2509, 0.0099, 0.9956], ["O", 0.4442, 0.951, 0.375], ["O", 0.5232, 0.5798, 0.5424], ["Ca", 0.0637, 0.0385, 0.3119], ["Si", 0.8723, 0.3472, 0.8487], ["O", 0.3503, 0.1553, 0.3881], ["Ca", 0.0001, 0.1199, 0.9648], ["Ca", 0.1142, 0.8647, 0.0687], ["Si", 0.552, 0.9134, 0.7471]]}, "structure_after_r2scan": {"lattice_angstrom": [[11.552, -0.295, -0.153], [-0.295, 11.538, -0.272], [-0.153, -0.272, 12.24]], "sites_fractional": [["Ca", 0.5887, 0.8782, 0.209], ["O", 0.5793, 0.8418, 0.6482], ["O", 0.4647, 0.7082, 0.2737], ["O", 0.2119, 0.3927, 0.7784], ["O", 0.7024, 0.8163, 0.4178], ["O", 0.2046, 0.1236, 0.6278], ["Ca", 0.0649, 0.3582, 0.1618], ["Ca", 0.3196, 0.3026, 0.975], ["O", 0.1302, 0.9337, 0.4584], ["Si", 0.869, 0.0042, 0.1707], ["O", 0.8707, 0.3573, 0.227], ["O", 0.8144, 0.4537, 0.4583], ["Ca", 0.8034, 0.1228, 0.7398], ["Si", 0.3217, 0.7966, 0.6852], ["Si", 0.5639, 0.6224, 0.222], ["O", 0.034, 0.8359, 0.8907], ["O", 0.6131, 0.5402, 0.3115], ["Si", 0.1403, 0.758, 0.8398], ["Si", 0.469, 0.4518, 0.5725], ["O", 0.0501, 0.621, 0.5478], ["Ca", 0.4211, 0.735, 0.9686], ["Ca", 0.564, 0.2491, 0.8085], ["O", 0.7478, 0.6593, 0.6413], ["O", 0.1745, 0.734, 0.2092], ["Ca", 0.7012, 0.5933, 0.477], ["Ca", 0.2798, 0.551, 0.176], ["O", 0.0688, 0.3592, 0.5374], ["O", 0.5221, 0.0707, 0.2408], ["O", 0.5916, 0.1053, 0.0355], ["O", 0.4882, 0.4261, 0.703], ["O", 0.8536, 0.0319, 0.5813], ["O", 0.0279, 0.2174, 0.3009], ["Si", 0.2469, 0.1008, 0.0993], ["O", 0.3759, 0.1749, 0.8439], ["Ca", 0.3692, 0.5068, 0.836], ["Ca", 0.0972, 0.494, 0.9254], ["O", 0.3854, 0.1572, 0.0997], ["O", 0.7577, 0.9253, 0.127], ["O", 0.8619, 0.9915, 0.8728], ["Ca", 0.1342, 0.7436, 0.4425], ["Ca", 0.4303, 0.0159, 0.9523], ["O", 0.9896, 0.6569, 0.3104], ["Ca", 0.2279, 0.0438, 0.7952], ["O", 0.7527, 0.2817, 0.8815], ["O", 0.2756, 0.4891, 0.9999], ["O", 0.2252, 0.0106, 0.1943], ["Ca", 0.862, 0.3078, 0.55], ["Ca", 0.7591, 0.0307, 0.4267], ["O", 0.3919, 0.9273, 0.7207], ["O", 0.6941, 0.4823, 0.0438], ["Ca", 0.8136, 0.6333, 0.0025], ["Ca", 0.1755, 0.5126, 0.6291], ["Ca", 0.7428, 0.2991, 0.069], ["Ca", 0.5895, 0.6517, 0.734], ["O", 0.8029, 0.7754, 0.8833], ["Ca", 0.332, 0.2683, 0.6825], ["O", 0.1793, 0.4445, 0.2961], ["O", 0.6104, 0.041, 0.7817], ["Ca", 0.9963, 0.4891, 0.4069], ["Ca", 0.6792, 0.3634, 0.3359], ["Ca", 0.7674, 0.8435, 0.6001], ["O", 0.0979, 0.6308, 0.7937], ["Ca", 0.5012, 0.7696, 0.4682], ["O", 0.956, 0.7398, 0.1202], ["O", 0.9275, 0.8364, 0.7089], ["O", 0.4986, 0.3808, 0.9497], ["O", 0.69, 0.2296, 0.6198], ["O", 0.0483, 0.0975, 0.7867], ["O", 0.9682, 0.3205, 0.9547], ["O", 0.8918, 0.9682, 0.2972], ["O", 0.585, 0.2811, 0.1821], ["O", 0.5821, 0.1408, 0.4338], ["O", 0.3152, 0.7888, 0.5536], ["O", 0.8816, 0.5012, 0.8665], ["O", 0.1725, 0.2141, 0.0866], ["Si", 0.4666, 0.0822, 0.3636], ["Ca", 0.3346, 0.858, 0.2358], ["O", 0.5332, 0.8555, 0.8643], ["Si", 0.8909, 0.2326, 0.2785], ["Si", 0.5714, 0.2224, 0.5498], ["Si", 0.5623, 0.4978, 0.006], ["O", 0.2293, 0.7605, 0.9422], ["O", 0.8375, 0.1436, 0.1741], ["Si", 0.903, 0.862, 0.8371], ["Si", 0.5262, 0.1603, 0.1392], ["O", 0.3681, 0.6864, 0.7455], ["O", 0.9053, 0.314, 0.736], ["O", 0.8118, 0.2118, 0.3822], ["O", 0.6663, 0.7042, 0.171], ["O", 0.4918, 0.5499, 0.1172], ["O", 0.4669, 0.1649, 0.6132], ["O", 0.0648, 0.5464, 0.1148], ["O", 0.9873, 0.001, 0.1054], ["Ca", 0.9215, 0.6207, 0.6932], ["Ca", 0.696, 0.9426, 0.953], ["O", 0.4414, 0.8783, 0.0898], ["O", 0.3324, 0.4196, 0.5445], ["Si", 0.0446, 0.6629, 0.1889], ["O", 0.194, 0.8333, 0.7365], ["Ca", 0.8284, 0.7703, 0.2729], ["O", 0.5472, 0.5979, 0.9159], ["Ca", 0.0813, 0.2594, 0.6983], ["Ca", 0.308, 0.0107, 0.5273], ["Ca", 0.0344, 0.9842, 0.6195], ["Ca", 0.2136, 0.3113, 0.4143], ["O", 0.5476, 0.3542, 0.503], ["O", 0.2274, 0.0245, 0.9841], ["O", 0.447, 0.9446, 0.3892], ["O", 0.5163, 0.5821, 0.5489], ["Ca", 0.083, 0.032, 0.3165], ["Si", 0.8728, 0.3593, 0.8595], ["O", 0.3507, 0.1478, 0.3851], ["Ca", 0.0115, 0.1226, 0.9588], ["Ca", 0.1145, 0.8654, 0.0645], ["Si", 0.5362, 0.9219, 0.7487]]}, "run_times": ["r²SCAN and HSE06 on the channel's crystal in our DFT code (4 atoms): 11 s on 16 vCPUs (Intel Xeon).", "melt and quench of the insulator on the channel with PET-MAD, 10 runs (292 atoms): 948 to 1,615 s each on 16 vCPUs (AMD EPYC, Intel Xeon).", "r²SCAN relaxation of the stack in our DFT code, 10 runs (382 atoms): 313 to 1,161 s each on 16 vCPUs (Intel Xeon).", "melt, quench and vibrations of the glass with PET-MAD, on its energy's gradient, 6 runs (115 atoms): 4,352 to 6,070 s each on 4 vCPUs (AMD EPYC).", "r²SCAN relaxation of the glass in our DFT code, 6 runs (115 atoms): 104 to 885 s each on 16 vCPUs (AMD EPYC, Intel Xeon).", "levels of the glass in our DFT code, once with HSE06 and twice with dielectric-dependent PBE0, 6 runs (115 atoms): 193 to 770 s each on 16 vCPUs (AMD EPYC, Intel Xeon)."]}